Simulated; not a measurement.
{"formula": "Nd2O2(CN2)", "space_group": "P-3m1", "property": "Bader charges", "method": {"name": "r²SCAN, with Bader's analysis of the density", "program": "our DFT code", "known_error": "In our tests on ten compounds of lanthanides with 4f in the core, our DFT code's charge on the lanthanide was 0.03 to 0.08 e higher than VASP's, and no other element's differed by more."}, "notes": ["A Bader charge is not an oxidation state: in a salt it's usually smaller, and in an alloy it also counts how the atoms share the space.", "Our own script averages the atoms' charges, and gives any maximum of the density on a bond between two like atoms of a non-metal or metalloid to those atoms.", "The remaining notes are on the crystal's structure and ground state.", "Nd is calculated as trivalent, with its 4f electrons held in the core, so their moment and levels are left out. Its PAW file is pslibrary's, regenerated with an added f projector that was set by agreement with VASP.", "The gap in r²SCAN is usually too narrow, but the 4f levels that are left out, above all Pr's and Tb's, can really lie inside a wide gap, and make the real one narrower still."], "structure": {"cell": {"a": 3.904, "c": 8.341}, "sites": [["Nd", "2d", "1/3", "2/3", 0.3193], ["C", "1a", 0, 0, 0], ["O", "2d", "1/3", "2/3", 0.6034], ["N", "2c", 0, 0, 0.1473]], "relaxed_in": "r²SCAN", "starting_structure": "a calculated one from the Materials Project"}, "values": {"mean_charges_e": {"Nd": 2.19, "C": 1.73, "O": -1.4, "N": -1.65}, "mean_basin_volumes_Å3": {"Nd": 17.3, "C": 8.2, "O": 14.6, "N": 19.0}}, "ground_state": {"method": "r²SCAN", "program": "our DFT code", "energy_above_hull_meV_per_atom": 0, "magnetic_order_without_4f_moments": "none"}, "notes_on_the_results": {"notes": ["The remaining notes are on the crystal's structure and ground state.", "An estimate puts this formula's other structure higher. It rests on a stored DFT result in VASP's r²SCAN, shifted by a fit to the scale of our DFT code's r²SCAN. Only the shift depends on a structure that a learned potential relaxed."]}, "run_times": {"this_property": ["Our DFT code, r²SCAN single point with Bader charges (7 atoms, 450 k-points): 8 s on 4 vCPUs (AMD EPYC)."]}}